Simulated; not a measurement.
{"formula": "KTbP4O12", "space_group": "P2_1", "property": "Raman spectrum", "method": {"name": "harmonic modes at Γ, from force constants, Born charges and Raman tensors by perturbation theory in r²SCAN, with Placzek's formula for a powder's areas at 532 nm and 300 K, off resonance", "program": "Our DFT code, with our own scripts for the modes, their symmetries and their areas", "known_error": "In our tests on 40 insulators, half of 110 measured Raman lines were met within 1.4%, and nine in ten within 7%; the line of largest area was the one that is measured strongest in 8 of 10 crystals (whose spectra we took from memory), and no efficiency was set against a measured one."}, "notes": ["Strongest means of largest area. Widths aren't calculated, and a narrow line may stand taller.", "Only a few kinds of bond are examined in naming a mode's motion, so it may also stretch others.", "Polar modes are given at their transverse frequencies, with only the Raman area that is scattered within about 15 cm⁻¹ of those. Their longitudinal and oblique waves scatter at other frequencies, and are left out of the lines, the total and the shares.", "Our tests of these vibrations against measurement had no crystal with a partly filled 4f shell in the core.", "Stability away from Γ wasn't calculated.", "The remaining notes are on the crystal's structure and ground state.", "Tb is calculated as trivalent, with its 4f electrons held in the core, so their moment and levels are left out. Its PAW file is pslibrary's, regenerated with an added f projector that was set by agreement with VASP.", "Tb's filled 4f level can really lie above the anions' bands, and narrow the gap greatly.", "The gap in r²SCAN is usually too narrow, unless a real 4f level lies inside it."], "values": {"lines_allowed_by_symmetry": 105, "strongest_line_cm-1": 1183, "strongest_line_percent_of_area": 22, "strongest_line_efficiency_1e-9_per_cm_per_sr": 40, "total_efficiency_1e-9_per_cm_per_sr": 190, "lines": [{"frequency_cm-1": 65, "symmetry": "B", "area_percent_of_strongest": "<1", "kinetic_energy_and_motion": "K 86%"}, {"frequency_cm-1": 66, "symmetry": "A", "area_percent_of_strongest": "<1", "kinetic_energy_and_motion": "K 79%"}, {"frequency_cm-1": 74, "symmetry": "B", "area_percent_of_strongest": "<1", "kinetic_energy_and_motion": "O 78%"}, {"frequency_cm-1": 79, "symmetry": "A", "area_percent_of_strongest": 2, "kinetic_energy_and_motion": "O 49%, P 23%, Tb 19%"}, {"frequency_cm-1": 89, "symmetry": "B", "area_percent_of_strongest": 2, "kinetic_energy_and_motion": "O 63%, Tb 17%"}, {"frequency_cm-1": 90, "symmetry": "A", "area_percent_of_strongest": "<1", "kinetic_energy_and_motion": "O 53%, P 24%, K 18%"}, {"frequency_cm-1": 101, "symmetry": "B", "area_percent_of_strongest": "<1", "kinetic_energy_and_motion": "O 84%"}, {"frequency_cm-1": 102, "symmetry": "A", "area_percent_of_strongest": "<1", "kinetic_energy_and_motion": "O 85%"}, {"frequency_cm-1": 104, "symmetry": "A", "area_percent_of_strongest": 1, "kinetic_energy_and_motion": "Tb 37%, O 35%, K 21%"}, {"frequency_cm-1": 113, "symmetry": "A", "area_percent_of_strongest": 5, "kinetic_energy_and_motion": "O 43%, Tb 28%, K 19%"}, {"frequency_cm-1": 116, "symmetry": "B", "area_percent_of_strongest": 1, "kinetic_energy_and_motion": "O 51%, K 27%"}, {"frequency_cm-1": 129, "symmetry": "B", "area_percent_of_strongest": "<1", "kinetic_energy_and_motion": "Tb 43%, O 41%"}, {"frequency_cm-1": 131, "symmetry": "A", "area_percent_of_strongest": 5, "kinetic_energy_and_motion": "O 53%, P 29%, Tb 16%"}, {"frequency_cm-1": 139, "symmetry": "A", "area_percent_of_strongest": 2, "kinetic_energy_and_motion": "Tb 48%, O 32%"}, {"frequency_cm-1": 140, "symmetry": "B", "area_percent_of_strongest": 1, "kinetic_energy_and_motion": "O 37%, K 34%, Tb 18%"}, {"frequency_cm-1": 149, "symmetry": "A", "area_percent_of_strongest": 2, "kinetic_energy_and_motion": "K 49%, Tb 23%, O 20%"}, {"frequency_cm-1": 150, "symmetry": "B", "area_percent_of_strongest": "<1", "kinetic_energy_and_motion": "K 43%, O 28%, Tb 23%"}, {"frequency_cm-1": 154, "symmetry": "B", "area_percent_of_strongest": "<1", "kinetic_energy_and_motion": "O 43%, Tb 28%"}, {"frequency_cm-1": 157, "symmetry": "A", "area_percent_of_strongest": 3, "kinetic_energy_and_motion": "O 52%, K 23%, P 17%"}, {"frequency_cm-1": 163, "symmetry": "A", "area_percent_of_strongest": 2, "kinetic_energy_and_motion": "O 53%, Tb 26%, P 19%"}, {"frequency_cm-1": 164, "symmetry": "B", "area_percent_of_strongest": "<1", "kinetic_energy_and_motion": "O 50%, Tb 29%"}, {"frequency_cm-1": 167, "symmetry": "A", "area_percent_of_strongest": 3, "kinetic_energy_and_motion": "O 62%, K 17%, Tb 15%"}, {"frequency_cm-1": 169, "symmetry": "B", "area_percent_of_strongest": 1, "kinetic_energy_and_motion": "K 48%, O 31%"}, {"frequency_cm-1": 176, "symmetry": "A", "area_percent_of_strongest": 2, "kinetic_energy_and_motion": "O 61%"}, {"frequency_cm-1": 184, "symmetry": "A", "area_percent_of_strongest": 1, "kinetic_energy_and_motion": "O 67%, K 16%"}, {"frequency_cm-1": 185, "symmetry": "B", "area_percent_of_strongest": 2, "kinetic_energy_and_motion": "O 64%, P 19%"}, {"frequency_cm-1": 194, "symmetry": "B", "area_percent_of_strongest": "<1", "kinetic_energy_and_motion": "O 64%, P 18%, Tb 17%"}, {"frequency_cm-1": 205, "symmetry": "B", "area_percent_of_strongest": 1, "kinetic_energy_and_motion": "O 78%, P 17%"}, {"frequency_cm-1": 206, "symmetry": "A", "area_percent_of_strongest": 8, "kinetic_energy_and_motion": "O 80%, P 16%"}, {"frequency_cm-1": 210, "symmetry": "B", "area_percent_of_strongest": 3, "kinetic_energy_and_motion": "O 82%, P 16%"}, {"frequency_cm-1": 218, "symmetry": "A", "area_percent_of_strongest": 7, "kinetic_energy_and_motion": "O 71%, P 22%"}, {"frequency_cm-1": 231, "symmetry": "A", "area_percent_of_strongest": 7, "kinetic_energy_and_motion": "O 78%"}, {"frequency_cm-1": 232, "symmetry": "B", "area_percent_of_strongest": "<1", "kinetic_energy_and_motion": "O 76%, P 21%"}, {"frequency_cm-1": 247, "symmetry": "A", "area_percent_of_strongest": 4, "kinetic_energy_and_motion": "O 86%"}, {"frequency_cm-1": 251, "symmetry": "B", "area_percent_of_strongest": "<1", "kinetic_energy_and_motion": "O 93%"}, {"frequency_cm-1": 267, "symmetry": "A", "area_percent_of_strongest": 6, "kinetic_energy_and_motion": "O 82%, P 17%"}, {"frequency_cm-1": 278, "symmetry": "B", "area_percent_of_strongest": 2, "kinetic_energy_and_motion": "O 80%, P 19%"}, {"frequency_cm-1": 283, "symmetry": "A", "area_percent_of_strongest": 11, "kinetic_energy_and_motion": "O 97%"}, {"frequency_cm-1": 286, "symmetry": "B", "area_percent_of_strongest": 4, "kinetic_energy_and_motion": "O 84%, P 15%"}, {"frequency_cm-1": 312, "symmetry": "B", "area_percent_of_strongest": 2, "kinetic_energy_and_motion": "O 96%"}, {"frequency_cm-1": 318, "symmetry": "A", "area_percent_of_strongest": 2, "kinetic_energy_and_motion": "O 90%"}, {"frequency_cm-1": 331, "symmetry": "A", "area_percent_of_strongest": 8, "kinetic_energy_and_motion": "O 93%"}, {"frequency_cm-1": 333, "symmetry": "B", "area_percent_of_strongest": 3, "kinetic_energy_and_motion": "O 89%"}, {"frequency_cm-1": 335, "symmetry": "A", "area_percent_of_strongest": 9, "kinetic_energy_and_motion": "O 92%"}, {"frequency_cm-1": 340, "symmetry": "B", "area_percent_of_strongest": "<1", "kinetic_energy_and_motion": "O 82%, P 18%"}, {"frequency_cm-1": 352, "symmetry": "A", "area_percent_of_strongest": 7, "kinetic_energy_and_motion": "O 92%"}, {"frequency_cm-1": 356, "symmetry": "B", "area_percent_of_strongest": 2, "kinetic_energy_and_motion": "O 87%"}, {"frequency_cm-1": 365, "symmetry": "A", "area_percent_of_strongest": 3, "kinetic_energy_and_motion": "O 85%"}, {"frequency_cm-1": 372, "symmetry": "B", "area_percent_of_strongest": 6, "kinetic_energy_and_motion": "O 84%, P 15%"}, {"frequency_cm-1": 395, "symmetry": "A", "area_percent_of_strongest": 8, "kinetic_energy_and_motion": "O 78%, P 22%"}, {"frequency_cm-1": 401, "symmetry": "B", "area_percent_of_strongest": 3, "kinetic_energy_and_motion": "O 80%, P 20%"}, {"frequency_cm-1": 405, "symmetry": "B", "area_percent_of_strongest": 4, "kinetic_energy_and_motion": "O 88%"}, {"frequency_cm-1": 405, "symmetry": "A", "area_percent_of_strongest": 4, "kinetic_energy_and_motion": "O 94%"}, {"frequency_cm-1": 425, "symmetry": "A", "area_percent_of_strongest": 8, "kinetic_energy_and_motion": "O 85%, P 15%"}, {"frequency_cm-1": 430, "symmetry": "B", "area_percent_of_strongest": 1, "kinetic_energy_and_motion": "O 82%, P 18%"}, {"frequency_cm-1": 452, "symmetry": "B", "area_percent_of_strongest": 1, "kinetic_energy_and_motion": "O 75%, P 25%"}, {"frequency_cm-1": 454, "symmetry": "A", "area_percent_of_strongest": 4, "kinetic_energy_and_motion": "O 72%, P 28%"}, {"frequency_cm-1": 471, "symmetry": "A", "area_percent_of_strongest": 6, "kinetic_energy_and_motion": "O 71%, P 29%"}, {"frequency_cm-1": 473, "symmetry": "B", "area_percent_of_strongest": "<1", "kinetic_energy_and_motion": "O 71%, P 29%"}, {"frequency_cm-1": 483, "symmetry": "A", "area_percent_of_strongest": 2, "kinetic_energy_and_motion": "O 72%, P 28%"}, {"frequency_cm-1": 491, "symmetry": "B", "area_percent_of_strongest": "<1", "kinetic_energy_and_motion": "O 76%, P 24%"}, {"frequency_cm-1": 494, "symmetry": "A", "area_percent_of_strongest": 1, "kinetic_energy_and_motion": "O 69%, P 31%"}, {"frequency_cm-1": 503, "symmetry": "B", "area_percent_of_strongest": 1, "kinetic_energy_and_motion": "O 70%, P 29%"}, {"frequency_cm-1": 528, "symmetry": "B", "area_percent_of_strongest": 1, "kinetic_energy_and_motion": "O 69%, P 31%"}, {"frequency_cm-1": 528, "symmetry": "A", "area_percent_of_strongest": 3, "kinetic_energy_and_motion": "O 65%, P 35%"}, {"frequency_cm-1": 534, "symmetry": "B", "area_percent_of_strongest": 1, "kinetic_energy_and_motion": "O 72%, P 28%"}, {"frequency_cm-1": 537, "symmetry": "A", "area_percent_of_strongest": 5, "kinetic_energy_and_motion": "O 79%, P 21%"}, {"frequency_cm-1": 543, "symmetry": "B", "area_percent_of_strongest": 1, "kinetic_energy_and_motion": "O 75%, P 25%"}, {"frequency_cm-1": 554, "symmetry": "A", "area_percent_of_strongest": 2, "kinetic_energy_and_motion": "O 79%, P 21%"}, {"frequency_cm-1": 557, "symmetry": "A", "area_percent_of_strongest": 3, "kinetic_energy_and_motion": "O 69%, P 30%"}, {"frequency_cm-1": 560, "symmetry": "B", "area_percent_of_strongest": 1, "kinetic_energy_and_motion": "O 80%, P 20%"}, {"frequency_cm-1": 593, "symmetry": "A", "area_percent_of_strongest": 1, "kinetic_energy_and_motion": "O 76%, P 23%"}, {"frequency_cm-1": 596, "symmetry": "B", "area_percent_of_strongest": "<1", "kinetic_energy_and_motion": "O 77%, P 23%"}, {"frequency_cm-1": 660, "symmetry": "A", "area_percent_of_strongest": 45, "kinetic_energy_and_motion": "P 58%, O 42%"}, {"frequency_cm-1": 671, "symmetry": "B", "area_percent_of_strongest": "<1", "kinetic_energy_and_motion": "P 55%, O 45%"}, {"frequency_cm-1": 721, "symmetry": "A", "area_percent_of_strongest": 35, "kinetic_energy_and_motion": "O 50%, P 50%"}, {"frequency_cm-1": 726, "symmetry": "B", "area_percent_of_strongest": "<1", "kinetic_energy_and_motion": "O 53%, P 47%"}, {"frequency_cm-1": 734, "symmetry": "A", "area_percent_of_strongest": "<1", "kinetic_energy_and_motion": "P 55%, O 45%"}, {"frequency_cm-1": 749, "symmetry": "B", "area_percent_of_strongest": "<1", "kinetic_energy_and_motion": "P 54%, O 46%"}, {"frequency_cm-1": 787, "symmetry": "A", "area_percent_of_strongest": 1, "kinetic_energy_and_motion": "P 70%, O 30%; stretches P–O"}, {"frequency_cm-1": 794, "symmetry": "B", "area_percent_of_strongest": "<1", "kinetic_energy_and_motion": "P 68%, O 31%; stretches P–O"}, {"frequency_cm-1": 900, "symmetry": "A", "area_percent_of_strongest": 1, "kinetic_energy_and_motion": "O 86%; stretches P–O"}, {"frequency_cm-1": 900, "symmetry": "B", "area_percent_of_strongest": "<1", "kinetic_energy_and_motion": "O 85%; stretches P–O"}, {"frequency_cm-1": 1004, "symmetry": "B", "area_percent_of_strongest": 2, "kinetic_energy_and_motion": "O 76%, P 24%; stretches P–O"}, {"frequency_cm-1": 1010, "symmetry": "A", "area_percent_of_strongest": 1, "kinetic_energy_and_motion": "O 78%, P 22%; stretches P–O"}, {"frequency_cm-1": 1029, "symmetry": "B", "area_percent_of_strongest": 3, "kinetic_energy_and_motion": "O 81%, P 19%; stretches P–O"}, {"frequency_cm-1": 1045, "symmetry": "A", "area_percent_of_strongest": "<1", "kinetic_energy_and_motion": "O 80%, P 20%; stretches P–O"}, {"frequency_cm-1": 1073, "symmetry": "A", "area_percent_of_strongest": 3, "kinetic_energy_and_motion": "O 87%; stretches P–O"}, {"frequency_cm-1": 1077, "symmetry": "B", "area_percent_of_strongest": 1, "kinetic_energy_and_motion": "O 97%; stretches P–O"}, {"frequency_cm-1": 1079, "symmetry": "B", "area_percent_of_strongest": 3, "kinetic_energy_and_motion": "O 71%, P 29%; stretches P–O"}, {"frequency_cm-1": 1086, "symmetry": "A", "area_percent_of_strongest": 11, "kinetic_energy_and_motion": "O 82%, P 18%; stretches P–O"}, {"frequency_cm-1": 1124, "symmetry": "B", "area_percent_of_strongest": 2, "kinetic_energy_and_motion": "O 81%, P 19%; stretches P–O"}, {"frequency_cm-1": 1129, "symmetry": "A", "area_percent_of_strongest": 3, "kinetic_energy_and_motion": "O 78%, P 22%; stretches P–O"}, {"frequency_cm-1": 1130, "symmetry": "A", "area_percent_of_strongest": "<1", "kinetic_energy_and_motion": "O 79%, P 21%; stretches P–O"}, {"frequency_cm-1": 1131, "symmetry": "B", "area_percent_of_strongest": 7, "kinetic_energy_and_motion": "O 77%, P 23%; stretches P–O"}, {"frequency_cm-1": 1175, "symmetry": "B", "area_percent_of_strongest": 4, "kinetic_energy_and_motion": "O 70%, P 30%; stretches P–O"}, {"frequency_cm-1": 1183, "symmetry": "A", "area_percent_of_strongest": 100, "kinetic_energy_and_motion": "O 72%, P 28%; stretches P–O"}, {"frequency_cm-1": 1216, "symmetry": "A", "area_percent_of_strongest": 2, "kinetic_energy_and_motion": "O 56%, P 44%; stretches P–O"}, {"frequency_cm-1": 1225, "symmetry": "A", "area_percent_of_strongest": 14, "kinetic_energy_and_motion": "O 56%, P 44%; stretches P–O"}, {"frequency_cm-1": 1237, "symmetry": "B", "area_percent_of_strongest": 3, "kinetic_energy_and_motion": "O 56%, P 44%; stretches P–O"}, {"frequency_cm-1": 1238, "symmetry": "A", "area_percent_of_strongest": 10, "kinetic_energy_and_motion": "O 55%, P 45%; stretches P–O"}, {"frequency_cm-1": 1252, "symmetry": "B", "area_percent_of_strongest": "<1", "kinetic_energy_and_motion": "O 55%, P 45%; stretches P–O"}, {"frequency_cm-1": 1255, "symmetry": "A", "area_percent_of_strongest": 3, "kinetic_energy_and_motion": "O 54%, P 46%; stretches P–O"}, {"frequency_cm-1": 1261, "symmetry": "B", "area_percent_of_strongest": 2, "kinetic_energy_and_motion": "O 55%, P 45%; stretches P–O"}, {"frequency_cm-1": 1336, "symmetry": "B", "area_percent_of_strongest": "<1", "kinetic_energy_and_motion": "O 56%, P 44%; stretches P–O"}], "optical_modes_by_where_symmetry_allows_them": {"Raman and infrared": "53A + 52B"}, "mean_electronic_permittivity": 2.59}, "structure": {"cell": {"a": 7.245, "b": 8.323, "c": 7.88, "beta": 91.68}, "sites": [["K", "2a", 0.2326, -0.0015, 0.2802], ["Tb", "2a", 0.2631, 0.3131, 0.757], ["P", "2a", 0.0637, 0.9377, 0.9044], ["P", "2a", 0.1158, 0.5656, 0.4006], ["P", "2a", 0.4009, 0.7304, 0.9022], ["P", "2a", 0.4978, 0.4637, 0.3803], ["O", "2a", 0.0264, 0.7205, 0.3529], ["O", "2a", 0.0363, 0.4254, 0.279], ["O", "2a", 0.074, 0.4097, 0.962], ["O", "2a", 0.1106, 0.509, 0.5791], ["O", "2a", 0.1805, 0.0835, 0.9274], ["O", "2a", 0.1886, 0.7804, 0.8895], ["O", "2a", 0.3243, 0.577, 0.3423], ["O", "2a", 0.3334, 0.0659, 0.615], ["O", "2a", 0.4136, 0.5678, 0.8261], ["O", "2a", 0.4655, 0.363, 0.533], ["O", "2a", 0.4739, 0.7594, 0.0782], ["O", "2a", 0.4903, 0.3551, 0.214]], "relaxed_in": "r²SCAN", "starting_structure": "a calculated one from the Materials Project"}, "ground_state": {"method": "r²SCAN", "program": "our DFT code", "energy_above_hull_meV_per_atom": 0, "magnetic_order_without_4f_moments": "none"}, "notes_on_the_results": {"notes": ["In the vibration at 1183 cm⁻¹, with the largest move of an atom taken as 0.1 Å, the first-order changes of length include −0.05 to +0.14 Å for P–O (1.48 to 1.61 Å long, and changing most at 1.49), −0.10 to −0.05 Å for Tb–O (2.29 to 2.44 Å long, and changing most at 2.29) and −0.04 to +0.01 Å for K–O (2.75 to 3.12 Å long, and changing most at 2.82).", "For the three strongest lines, the sites with at least 15% of the kinetic energy are: none in the A line at 1183 cm⁻¹; P4 (25%) and P3 (19%) in the A line at 660 cm⁻¹; O2 (20%), P1 (18%) and P2 (15%) in the A line at 721 cm⁻¹. An element's sites are numbered in the structure's order."]}, "run_times": {"this_property": ["Our DFT code, r²SCAN DFPT Γ-point phonons, permittivity and Born charges with their ground state (36 atoms, 24 k-points): 60 min on 16 vCPUs (Intel Xeon).", "Our DFT code, r²SCAN DFPT Raman tensors and χ⁽²⁾ with their ground state (36 atoms, 12 k-points, 4×4×4 k-mesh for the field's response in a reduced basis): 44 min on 16 vCPUs (Intel Xeon).", "Together these used 28 vCPU-hours."]}}